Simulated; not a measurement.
{"fragment": "COOH", "formula": "CHO2", "covered_by": "CO*, 8 in the cell, or 7.8 a nm²", "face": "Ir(111)", "about": "Part of a network of reactions for the thermal atomic layer deposition of Ir on itself. The slab was cut from the crystal at rev-vdW-DF2's lattice (a = 3.859 Å), and is 11.1 Å thick, with its lowest 67% of atoms held. In rev-vdW-DF2's tests of this slab with Cl, CO and an adatom, a finer k-mesh than the energies' moved an energy of adsorption by up to 0.02 eV (1.0%), a wider cell (where the site was the same) by 0.05 eV (2.3%), and more held layers by 0.06 eV (2.9%), where the percentages are of those energies' mean size.", "method": "Plane-wave PAW DFT in our DFT code. rev-vdW-DF2 made the structures and vibrations, from starts that learned potentials proposed, and r²SCAN+rVV10, optB88-vdW and RPBE are single points on those structures. optB88-vdW is close kin to rev-vdW-DF2, so their agreement shows little. RPBE has no dispersion, so it binds large fragments too weakly, to the slab and to each other. A star marks what is adsorbed. Energies are electronic, with no zero-point energy unless they say so. PET-MAD ran with D3 dispersion. The slab is Ir96, with its lowest 64 atoms held, in a cell of 1.03 nm² by 27.5 Å, with a dipole correction. Its k-mesh is 2×2 shifted for structures and 3×3 shifted for energies, which are extrapolated from a Gaussian smearing of 0.2 eV. Each energy had a search for lower electronic states. rev-vdW-DF2's also tested for a magnet, and the other methods have spin only where it found one. In a bond or a structure the slab's atoms are marked (s) and the layer's (l), and z is from the slab's highest atom under the layer alone. Atoms count as bonded within 1.22 times the sum of their covalent radii plus 0.1 Å, and hollows of different stacking aren't told apart. Wavenumbers are with the slab held still, so by the reduced mass the stretch of a bond to one of its atoms is too low, by up to about half where that atom is much the lighter. The layer is held still too, so the stretch of a heavy atom's bond to one of its light atoms can be several times too low. The layer's copies are spectators, and whatever the equation names is added to them. Every structure has that same count, which stay whole on the slab but are arranged anew, and its energy is taken against the layer alone, as its own search arranged it, which needn't be the lowest way. What is added can squeeze the spectators into the rest of a small cell, which can cost more than on a wide face at this coverage. Only a metal atom that is added, bare or in a complex, may bond to spectators, and not if one of its ligands is their like. Any other bond to one counts as another species, and so as another step. Whether such a layer would form, or last at a process's temperature, isn't tested here.", "the_layer_alone_in_rev-vdW-DF2": {"copies_by_their_bonds": {"C to 1 Ir": 8}}, "known_errors": ["Against 9 binding energies of H, O and small molecules on Ru, Rh and Ir, derived from measurements, the mean absolute error was 0.33 eV (29% of the mean size) in rev-vdW-DF2, 0.49 (43%) in r²SCAN+rVV10, 0.33 (29%) in optB88-vdW and 0.29 (25%) in RPBE. In rev-vdW-DF2, all of them were too strong. RPBE's error is mostly that of NH₃ and two alkanes, which it binds too weakly or not at all. In rev-vdW-DF2, 7 differences between them of over 0.2 eV (0.61 on average) were 25% off, and 100% had the right sign. So rev-vdW-DF2 missed our pass mark (0.2 eV and 25%, with differences under 50% off and 85% right in sign). Trends between faces are barely tested. No measured case had a halogen, a precursor or a large ligand, or was on Mo or a compound.", "That check is of clean faces. Among spectators only two values were checked, water's binding among O on Ru and CO's barrier to burning among O on Rh (with 0.44 of a layer, against the measured 0.5), and the mean absolute error was 0.18 eV (20% of the mean size) in rev-vdW-DF2, 0.33 (37%) in r²SCAN+rVV10, 0.18 (21%) in optB88-vdW and 0.27 (30%) in RPBE. These are too few for a pass.", "A lower arrangement may exist. A fragment that is no step's reactant has seldom had such a start.", "Of 161 random states and tops on covered faces, a search twice as long from another seed found one lower by over 0.1 eV for 29 (18%), by 1.12 eV at most, and only a higher one for 25. It found one for 1 of the 2 that had none.", "In 14 random cases with no spin in the narrower cells, VASP's r²SCAN+rVV10 gave the saddles' heights over their two ends within 0.008 eV of this program's on average (1.0% of their mean size), and 0.04 eV at worst."], "search": "The learned potential PET-MAD relaxed 72 starts, and then 32 changes to the lowest. Some were set aside, as it bonded to a spectator (8 starts). Another learned potential relaxed the lowest again. DFT relaxed 3 of the proposed structures.", "reaction": "2 H2O(g) + CH4(g) → COOH* + 3.5 H2(g)", "its_energy_eV": {"covered": {"rev-vdW-DF2": 1.53, "r²SCAN+rVV10": 1.51, "optB88-vdW": 1.46, "RPBE": 2.82, "range": "1.36 eV, 74% of their mean size (0.07 eV without RPBE)", "signs": "agree"}, "clean": {"rev-vdW-DF2": 1.02, "r²SCAN+rVV10": 1.05, "optB88-vdW": 0.98, "RPBE": 1.9}}, "rise_from_the_clean_face_eV": {"rev-vdW-DF2": 0.5, "r²SCAN+rVV10": 0.46, "optB88-vdW": 0.48, "RPBE": 0.92, "range": "0.46 eV, 78% of their mean size (0.04 eV without RPBE)", "signs": "agree"}, "in_rev-vdW-DF2": {"bonded": "O to 1 Ir; C to 1 Ir", "bonded_on_the_clean_face": "O to 1 Ir; C to 1 Ir", "bonds_to_the_slab_Å": {"O1–Ir(s)": [2.13], "C2–Ir(s)": [2.01]}, "own_bonds_Å": {"O1–C2": 1.28, "C2–O3": 1.32, "O3–H4": 0.98}, "bader_charge_e": -0.24, "bader_charges_e": {"O1": -1.04, "C2": 1.28, "O3": -1.08, "H4": 0.6}, "work_function_eV": {"the_layer_alone": 6.23, "with_it": 6.17}, "wavenumbers_cm-1": "96 182 205 304 387 503 619 729 1127 1234 1403 3546", "to_the_nearest_spectators_Å": ["H4–O(l) 2.00", "O1–C(l) 2.91", "O1–C(l) 2.98"], "structure_Å": "O1 0.00 0.00 1.82; C2 0.73 1.04 1.75; O3 1.25 1.39 2.92; H4 1.79 2.21 2.86; Ir(s) -0.40 -0.44 -0.23; Ir(s) 0.96 1.84 -0.08; O(l) 2.87 3.89 2.92; C(l) -2.89 -0.33 1.82; C(l) 0.54 -2.93 1.80"}, "run_times": ["a search for a fragment's layers with the learned potential PET-MAD (136 atoms): 3,047 s on 16 vCPUs (AMD EPYC).", "anneals by molecular dynamics, and relaxations with a learned potential, and not DFT (112 atoms): 83 s on one shared H100.", "relaxations with a learned potential, and not DFT, 2 runs (112 to 116 atoms): 2 s each on one shared H100.", "rev-vdW-DF2 relaxation of a slab in our DFT code, 8 runs (112 to 116 atoms): 79 to 287 s each on 16 vCPUs (AMD EPYC, Intel Xeon).", "rev-vdW-DF2 single point on a slab in our DFT code, with a search for lower electronic states, 3 runs (112 to 116 atoms): 47 to 1,189 s each on 16 vCPUs (AMD EPYC).", "a search for a fragment's poses with the learned potential PET-MAD (100 atoms): 265 s on 16 vCPUs (AMD EPYC).", "a search for a fragment's poses among spectators with the learned potential PET-MAD (116 atoms): 718 s on 16 vCPUs (Intel Xeon).", "r²SCAN+rVV10 single point on a slab in our DFT code, with a search for lower electronic states, 2 runs (112 to 116 atoms): 358 to 530 s each on 16 vCPUs (AMD EPYC, Intel Xeon).", "optB88-vdW single point on a slab in our DFT code, with a search for lower electronic states, 2 runs (112 to 116 atoms): 72 to 94 s each on 16 vCPUs (AMD EPYC).", "RPBE single point on a slab in our DFT code, with a search for lower electronic states, 2 runs (112 to 116 atoms): 49 to 93 s each on 16 vCPUs (AMD EPYC).", "rev-vdW-DF2 force constants of an adsorbate by finite differences in our DFT code (116 atoms): 781 s on 16 vCPUs (Intel Xeon)."]}